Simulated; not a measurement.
{"material": "amorphous Bi₅₅Al₂₃Nb₂₂ oxide", "family": "optical oxide films and glasses", "design": {"base": "Bi", "second": "Nb", "second_percent": 22, "third": "Al", "third_percent": 23, "fourth": null, "fourth_percent": 0}, "nominal_atomic_percent": {"Al": 8.46, "Bi": 20.22, "Nb": 8.09, "O": 63.24}, "method": "One cell of this glass, which learned potentials quenched from the melt and DFT then relaxed. One cell's values scatter about the glass's. Springs kept the hot anions from pairing. So fast a quench leaves more disorder than a real glass has, and the composition may really crystallise or unmix. VASP then calculated the cells in r²SCAN+rVV10 at one k-point, without spin. A cell counts as relaxed if no force is over 0.15 eV/Å. A learned potential proposes how the ions follow a strain or a field, and directions in which it slides are pinned. That can leave one cell's modulus a fifth too high. The moduli are Voigt's averages, an upper bound. Neighbours are counted within 1.32 times the cation's usual distance to its three nearest anions, and their means are over the cations. The mean bond length averages each kind of bond's median. The formation energy is from the elements' crystals and molecules, whose runs had their own cutoff and k-meshes, with no correction. The electrons' responses are plain r²SCAN's. The spectrum is of independent electrons on a finer mesh, with the empty bands raised by HSE06's shift. Tauc's line is fitted where α is 30,000 to 200,000 per cm, and no gap is given where it ends well below the cells' lowest transitions. The index is at 633 nm, from ε∞ in a finite field, with that spectrum's dispersion.", "check_against_measurements": {"summary": "Against measurements on dense films and bulk glasses of oxides and oxynitrides, this method's mean error, and its root-mean-square error in a change, were: density 1% low and 5% (45 cases); Young's modulus 18% low and 21% (29 cases); index 1% high and 3% (34 cases); dielectric constant κ 3% low and 37% (76 cases); Tauc gap 13% low and 23% (31 cases, and 1 with no value). Over amorphous materials of all sorts, they were 1% high and 2% for 50 bond lengths, and 1% high and 13% for 53 coordination numbers. No formation energy or thermal conductivity was compared.", "properties": {"density": {"bar": "met", "least_change_taken_as_resolved": "12%"}, "Young's modulus": {"bar": "missed, with an error in a change of 21% (23% among films), against a bar of 11% and 64% for predicting no change", "least_change_taken_as_resolved": "26%"}, "refractive index": {"bar": "missed, with an error in a change of 4.1% among films, against a bar of 3.5% and 19% for predicting no change", "least_change_taken_as_resolved": "7%"}, "dielectric constant κ": {"bar": "missed, with an error in a change of 37% (45% among films), against a bar of 15% and 90% for predicting no change", "least_change_taken_as_resolved": "57%"}, "Tauc gap": {"bar": "missed, with an error in a change of 23%, against a bar of 9% and 39% for predicting no change", "least_change_taken_as_resolved": "26%"}, "mean bond length": {"bar": "missed, with an error in a change of 2.7% among films, against a bar of 2% and 22% for predicting no change", "least_change_taken_as_resolved": "4%"}, "mean coordination number": {"bar": "missed, with an error in a change of 13% (15% among films), against a bar of 10% and 69% for predicting no change", "least_change_taken_as_resolved": "17%"}}}, "atoms_in_the_cell": {"Al": 8, "Bi": 20, "Nb": 8, "O": 62}, "density_g_per_cm3": 6.83, "youngs_modulus_gpa": 65.094, "mean_coordination": 5.306, "mean_bond_length_angstrom": 2.148, "formation_energy_ev_per_atom": -2.152, "bulk_modulus_gpa": 52.863, "shear_modulus_gpa": 25.137, "failures": [], "structure_from_the_learned_potential": {"cubic_cell_side_angstrom": 11.538, "positions_angstrom": {"Al": [[7.908, 6.34, 7.969], [2.267, 1.849, 2.976], [4.415, 9.079, 6.491], [11.031, 0.933, 3.424], [10.891, 1.484, 6.893], [8.762, 2.155, 5.108], [8.195, 0.919, 8.222], [3.797, 5.411, 2.702]], "Bi": [[11.003, 9.706, 8.484], [1.17, 10.889, 1.116], [4.892, 8.704, 1.439], [6.467, 3.465, 7.109], [8.309, 3.882, 10.51], [2.052, 11.122, 5.861], [9.962, 6.563, 5.794], [10.118, 1.037, 11.204], [5.967, 6.354, 4.919], [3.224, 4.149, 6.179], [9.527, 4.05, 2.492], [7.458, 10.002, 5.298], [7.981, 0.225, 2.175], [7.35, 10.066, 10.303], [4.776, 0.223, 8.257], [1.928, 7.269, 3.996], [4.136, 4.004, 10.119], [11.117, 8.001, 0.188], [4.658, 0.498, 0.651], [0.591, 4.743, 8.955]], "Nb": [[1.694, 7.734, 7.311], [1.219, 4.188, 0.918], [6.045, 4.012, 1.492], [5.533, 1.893, 4.037], [5.041, 7.713, 9.134], [8.654, 7.9, 2.871], [0.261, 3.419, 4.993], [1.477, 1.685, 8.939]], "O": [[1.271, 0.357, 3.081], [2.313, 3.509, 8.706], [2.305, 1.167, 7.288], [8.592, 10.837, 8.747], [2.47, 0.852, 10.153], [1.853, 5.852, 7.381], [7.619, 6.093, 6.221], [10.969, 4.692, 1.017], [0.567, 5.173, 4.858], [9.118, 1.492, 6.774], [6.265, 3.533, 11.112], [4.728, 2.466, 5.612], [9.835, 3.557, 5.058], [5.808, 11.527, 10.27], [1.992, 2.498, 1.31], [0.157, 3.09, 7.0], [3.687, 7.253, 2.661], [5.803, 8.535, 5.47], [3.408, 10.295, 1.211], [4.117, 10.799, 6.211], [9.286, 8.403, 1.135], [6.213, 2.154, 2.021], [8.601, 2.025, 9.545], [5.381, 9.572, 8.104], [2.06, 5.134, 2.241], [3.317, 5.683, 4.543], [4.809, 8.507, 10.766], [0.731, 7.826, 8.9], [11.398, 2.716, 3.114], [9.67, 6.349, 3.145], [0.201, 2.793, 10.013], [4.94, 3.016, 8.455], [11.136, 9.819, 10.617], [8.937, 8.254, 4.888], [1.49, 9.888, 7.547], [0.293, 7.823, 6.044], [2.848, 8.514, 5.522], [5.127, 5.132, 6.548], [9.538, 6.958, 7.878], [6.851, 7.42, 8.856], [0.693, 8.922, 1.695], [6.946, 7.357, 2.764], [11.377, 0.573, 8.326], [4.559, 5.116, 1.034], [9.078, 2.519, 0.777], [2.06, 2.821, 4.435], [6.304, 0.23, 4.269], [7.603, 4.734, 8.627], [5.075, 4.194, 3.265], [8.479, 11.278, 0.034], [6.614, 0.944, 7.497], [4.497, 5.962, 9.46], [1.733, 5.039, 10.889], [3.945, 1.335, 3.009], [3.704, 7.864, 7.69], [9.292, 0.96, 3.959], [6.066, 10.676, 1.38], [11.47, 1.095, 5.283], [7.61, 4.916, 1.559], [8.055, 9.86, 3.265], [7.224, 2.786, 4.583], [10.576, 0.189, 1.8]]}}, "structure_relaxed_by_dft": {"cubic_cell_side_angstrom": 11.423, "positions_angstrom": {"Al": [[7.832, 6.407, 7.918], [2.156, 1.818, 2.915], [4.417, 9.076, 6.437], [10.893, 0.805, 3.495], [10.824, 1.544, 6.941], [8.679, 2.072, 5.101], [8.137, 0.87, 8.163], [3.723, 5.272, 2.588]], "Bi": [[10.485, 9.181, 8.362], [1.097, 10.714, 1.152], [4.809, 8.717, 1.525], [6.462, 3.496, 7.021], [8.334, 3.857, 10.446], [1.99, 11.034, 5.807], [9.862, 6.451, 5.614], [10.086, 0.956, 11.019], [5.811, 6.374, 4.882], [3.201, 4.126, 6.202], [9.454, 3.962, 2.501], [7.457, 10.032, 5.195], [7.932, 0.253, 2.077], [7.133, 9.977, 10.257], [4.704, 0.406, 8.142], [1.851, 7.158, 3.874], [4.09, 4.012, 10.067], [11.054, 7.66, 0.194], [4.561, 0.645, 0.596], [0.65, 5.017, 8.802]], "Nb": [[1.7, 7.803, 7.132], [1.105, 3.943, 0.651], [6.082, 4.023, 1.442], [5.465, 1.901, 3.957], [4.922, 7.715, 9.096], [8.505, 7.778, 2.852], [0.283, 3.381, 4.955], [1.525, 1.76, 8.95]], "O": [[1.251, 0.244, 3.131], [2.286, 3.563, 8.642], [2.274, 1.205, 7.263], [8.465, 10.635, 8.634], [2.662, 0.903, 10.04], [1.884, 5.822, 7.237], [7.572, 6.146, 6.162], [10.852, 4.695, 1.023], [0.496, 5.151, 4.692], [9.067, 1.507, 6.773], [6.265, 3.506, 10.953], [4.727, 2.483, 5.558], [9.732, 3.481, 4.999], [5.778, 0.187, 10.118], [1.859, 2.235, 1.212], [0.171, 3.164, 6.938], [3.576, 7.102, 2.502], [5.801, 8.558, 5.421], [3.332, 10.29, 1.277], [4.084, 10.773, 6.126], [9.162, 7.998, 1.111], [6.181, 2.142, 1.934], [8.624, 1.945, 9.492], [5.284, 9.532, 8.099], [2.116, 4.739, 2.031], [3.267, 5.575, 4.442], [4.693, 8.478, 10.768], [0.653, 7.536, 8.743], [11.272, 2.561, 3.121], [9.55, 6.22, 3.359], [0.446, 2.833, 10.369], [4.907, 2.99, 8.363], [10.711, 9.396, 10.459], [8.966, 8.258, 4.81], [1.453, 9.724, 7.497], [0.322, 7.75, 5.842], [2.848, 8.453, 5.384], [5.072, 5.153, 6.588], [9.378, 7.255, 7.94], [6.722, 7.361, 8.866], [0.676, 8.701, 1.707], [6.821, 7.13, 2.808], [11.285, 0.807, 8.458], [4.603, 5.084, 0.944], [9.041, 2.431, 0.772], [2.034, 2.742, 4.42], [6.194, 0.208, 4.168], [7.695, 4.749, 8.51], [5.107, 4.176, 3.194], [8.445, 11.1, 0.022], [6.601, 0.996, 7.358], [4.361, 5.961, 9.372], [1.734, 5.161, 10.742], [3.878, 1.403, 2.933], [3.678, 7.81, 7.556], [9.171, 0.741, 4.085], [6.022, 10.647, 1.203], [11.379, 1.053, 5.344], [7.689, 4.906, 1.395], [7.884, 9.68, 3.117], [7.197, 2.739, 4.478], [10.425, 0.09, 1.871]]}}, "run_times": ["melt and quench on the learned potential PET-MAD-S 1.6 (with VASP's single points, to correct its pressure), 6 runs (98 to 103 atoms): 9,681 to 13,888 s each on 4 vCPUs (AMD EPYC).", "r²SCAN+rVV10 relaxation in VASP, 6 runs (98 to 103 atoms): 488 to 1,853 s each on 16 vCPUs (AMD EPYC, Intel Xeon).", "r²SCAN response to a field in VASP, 4 runs (98 to 103 atoms): 2,081 to 6,358 s each on 16 vCPUs (AMD EPYC, Intel Xeon).", "r²SCAN response to a field in VASP (again, by damped steps, as the Born charges had missed their sum rule), 3 runs (98 to 103 atoms): 3,290 to 6,647 s each on 16 vCPUs (AMD EPYC).", "r²SCAN+rVV10 force constants in VASP, 3 runs (98 to 103 atoms): 727 to 947 s each on 16 vCPUs (AMD EPYC).", "r²SCAN+rVV10 elastic constants in VASP, 6 runs (98 to 103 atoms): 928 to 1,871 s each on 16 vCPUs (AMD EPYC).", "HSE06 levels in VASP, 4 runs (98 to 103 atoms): 240 to 405 s each on 16 vCPUs (AMD EPYC).", "r²SCAN optical spectrum in VASP, 4 runs (98 to 103 atoms): 1,007 to 2,034 s each on 16 vCPUs (AMD EPYC, Intel Xeon).", "r²SCAN response to a field in VASP (again, by damped steps, as the Born charges had missed their sum rule), with no result: 3,440 s on 16 vCPUs (AMD EPYC)."]}